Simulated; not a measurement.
{"formula": "ZrFeB4", "space_group": "Cmmm", "property": "plasma frequency and Fermi velocity", "method": {"name": "r²SCAN", "program": "The DFT code and BoltzTraP2 26.3.1", "known_error": "In our tests on 28 metals, its plasma frequencies missed the measured ones by 13% in the median and were mostly too high, most of all in the magnets Fe and FeSn, at 1.7 and 2.6 times the measured."}, "notes": ["BoltzTraP2 interpolated the bands from 6582 irreducible k-points. The sums over the Fermi surface are at 300 K, without spin–orbit coupling, averaged over magnetic domains. The plasma frequency is Drude's, unscreened. All electrons are taken to have one mean free path λ, which isn't calculated. Correlations that make electrons heavier are left out.", "These are the figures of the magnetic order that is given, and can change much with that order.", "The remaining notes are on the crystal's structure and ground state.", "r²SCAN can give a metal moments that are too large, or that the real one lacks, and can choose the wrong order."], "values": {"plasma_frequency_eV": 1.91, "rms_fermi_velocity_1e5_m_per_s": 2.59, "resistivity_times_mean_free_path_1e-16_ohm_m2": 37.1, "lowest_plasma_frequency_eV": 1.86, "highest_plasma_frequency_eV": 1.99, "resistivity_times_mean_free_path_along_best_axis_1e-16_ohm_m2": 33.7, "resistivity_times_mean_free_path_along_worst_axis_1e-16_ohm_m2": 42.4}, "structure": {"cell": {"a": 7.098, "b": 9.079, "c": 3.28}, "sites": [["Zr", "4i", 0, 0.1979, 0], ["Fe", "4g", 0.3228, 0, 0], ["B", "4h", 0.1225, 0, 0.5], ["B", "4j", 0, 0.4068, 0.5], ["B", "8q", 0.2236, 0.3421, 0.5]], "relaxed_in": "r²SCAN", "starting_structure": "a calculated one, made by putting other elements into a structure from the Materials Project or the Crystallography Open Database and relaxing it with the learned potential PET-OMat"}, "ground_state": {"method": "r²SCAN", "program": "dft", "energy_above_hull_meV_per_atom": 0, "magnetic_order": "antiferromagnetic"}, "notes_on_the_results": {"notes": ["The plasma frequency is 1.99 eV along a, 1.88 along c and 1.86 along b, with a root mean square of 1.91. On their own k-mesh, these sums have 0.18 states per eV and atom at the Fermi level.", "The resistivity times λ is 33.7 × 10⁻¹⁶ Ω m² along a, 36.4 along c and 42.4 along b, with a harmonic mean of 37.1."]}, "run_times": {"this_property": ["r²SCAN single point with band energies, 23 runs (24 atoms, 448 k-points, spin-polarised): from 42 s (bands at 112 k-points) to 80 s (bands at 599 k-points) on 16 vCPUs (AMD EPYC), summing to 25 min.", "BoltzTraP2, band interpolation and Boltzmann transport, 4 runs (24 atoms, 14 bands): from 4 s (112 irreducible k-points) to 19 s (2,028 irreducible k-points) on 4 vCPUs (Intel Xeon), summing to 33 s.", "BoltzTraP2, band interpolation and Boltzmann transport (24 atoms, 14 bands, 6,582 irreducible k-points): 1.9 min on 32 vCPUs (Intel Xeon).", "Together these used 7.8 vCPU-hours."]}}